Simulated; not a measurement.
{"formula": "KMg2(HPO4)(PO4)·15H2O", "space_group": "P1", "property": "orbital make-up of the electronic states", "method": {"name": "r²SCAN+rVV10, with Löwdin's projections of the states", "program": "our DFT code", "known_error": "In our tests on 61 crystals, our DFT code and VASP agreed within 0.05 eV on a centre and 1 point on a share nine times in ten, but another choice of orbitals often changes a share by 10 to 60% of itself, and typically moves a centre by 0.1 eV, or by 0.3 for an early metal's d and 0.7 for a metal's p."}, "notes": ["Our DFT code projects the states on free atoms' orbitals, made orthogonal by Löwdin's method, and our own script averages over energy, so counts and shares are approximate.", "A shell's centre is the mean energy of the middle 80% of its filled states, over all its element's atoms, and its marks are the means around their 10% and 90% points. Its count includes its share of the bonds, so a formally empty shell has one too.", "What a shell has below the lowest energy that is counted, as in the 2s bands of N, O and F, is left out, so its count can be short.", "Energies are from the valence-band top, and states are counted down to −12 eV, or −17 for K 3p. A shell may have gaps between its marks, so its centre is a mean and needn't be a level. Weight in a distant band can pull a mark far out, and the centre too.", "The shares of the highest filled and the lowest empty state are means over any states that are degenerate with them. Those within 0.3 eV can differ, since a flatter band nearby can outweigh that state.", "The remaining notes are on the crystal's structure and ground state.", "The gap in r²SCAN+rVV10 is typically 20 to 30% too narrow, by our tests."], "caution": "Some of these results are doubtful; see the notes after them.", "structure": {"cell": {"a": 6.243, "b": 6.349, "c": 12.58, "alpha": 84.2, "beta": 85.55, "gamma": 86.12}, "sites": [["K", "1a", -0.0458, 0.0041, 0.006], ["Mg", "1a", 0.4819, 0.9363, 0.3621], ["Mg", "1a", 0.9957, 0.476, 0.7582], ["H", "1a", 0.0305, 0.4912, 0.5411], ["H", "1a", 0.0961, 0.9812, 0.4869], ["H", "1a", 0.0552, 0.3351, 0.3454], ["H", "1a", 0.2404, 0.7298, 0.8375], ["H", "1a", 0.1154, 0.6377, 0.1769], ["H", "1a", 0.1426, 0.7551, 0.449], ["H", "1a", 0.1528, 0.4752, 0.9462], ["H", "1a", 0.2619, 0.8273, 0.7199], ["H", "1a", 0.2433, 0.1345, 0.2367], ["H", "1a", 0.3825, 0.2699, 0.7664], ["H", "1a", 0.3832, 0.3952, 0.6491], ["H", "1a", 0.375, 0.9917, 0.15], ["H", "1a", 0.4634, 0.0666, 0.9414], ["H", "1a", 0.4824, 0.315, 0.9161], ["H", "1a", 0.4456, 0.5818, 0.2592], ["H", "1a", 0.4929, 0.7452, 0.5873], ["H", "1a", 0.5966, 0.6057, 0.851], ["H", "1a", 0.6317, 0.7089, 0.7319], ["H", "1a", 0.6173, 0.9455, 0.607], ["H", "1a", 0.6092, 0.214, 0.1741], ["H", "1a", 0.7431, 0.1507, 0.8112], ["H", "1a", 0.7491, 0.1665, 0.4942], ["H", "1a", 0.728, 0.3944, 0.107], ["H", "1a", 0.7838, 0.5366, 0.5741], ["H", "1a", 0.8576, 0.1898, 0.5998], ["H", "1a", 0.8646, 0.7931, 0.3012], ["H", "1a", 0.8827, 0.0108, 0.3455], ["H", "1a", 0.8716, 0.6625, 0.1436], ["H", "1a", 0.898, 0.5094, 0.9621], ["H", "1a", 0.9635, 0.0303, 0.7692], ["H", "1a", 0.9151, 0.2862, 0.2476], ["P", "1a", 0.4238, 0.4376, 0.4317], ["P", "1a", 0.4628, 0.672, 0.0437], ["O", "1a", 0.0203, 0.2286, 0.2986], ["O", "1a", 0.0156, 0.427, 0.9243], ["O", "1a", 0.1539, 0.7763, 0.7762], ["O", "1a", 0.1783, 0.4506, 0.4397], ["O", "1a", 0.2096, 0.8869, 0.456], ["O", "1a", 0.2916, 0.3445, 0.7126], ["O", "1a", 0.3818, 0.0526, 0.2203], ["O", "1a", 0.3711, 0.5568, 0.1487], ["O", "1a", 0.3828, 0.908, 0.0359], ["O", "1a", 0.3865, 0.5745, 0.945], ["O", "1a", 0.5132, 0.1798, 0.8842], ["O", "1a", 0.5053, 0.851, 0.6385], ["O", "1a", 0.492, 0.6101, 0.3333], ["O", "1a", 0.5229, 0.2211, 0.4077], ["O", "1a", 0.5161, 0.513, 0.5293], ["O", "1a", 0.7049, 0.622, 0.7901], ["O", "1a", 0.7116, 0.6477, 0.0369], ["O", "1a", 0.752, 0.2522, 0.1438], ["O", "1a", 0.7997, 0.8827, 0.3572], ["O", "1a", 0.8363, 0.0893, 0.5489], ["O", "1a", 0.883, 0.1672, 0.769], ["O", "1a", 0.9263, 0.5272, 0.6024], ["O", "1a", 0.9723, 0.7118, 0.1902]], "relaxed_in": "r²SCAN+rVV10", "starting_structure": "a calculated one from the Alexandria database"}, "values": {"filled_shells": {"K 3p": {"electrons_per_atom": 6.0, "centre_eV": -11.24, "lower_mark_eV": -11.3, "upper_mark_eV": -11.2}, "H 1s": {"electrons_per_atom": 0.4, "centre_eV": -6.85, "lower_mark_eV": -7.9, "upper_mark_eV": -4.0}, "P 3p": {"electrons_per_atom": 1.1, "centre_eV": -4.47, "lower_mark_eV": -7.1, "upper_mark_eV": -2.3}, "O 2p": {"electrons_per_atom": 5.1, "centre_eV": -3.29, "lower_mark_eV": -7.3, "upper_mark_eV": -0.7}}, "shares_within_0.3_eV_of_the_valence_band_top_percent": {"O 2p": 98, "H 1s": 1, "the rest": 1}, "shares_within_0.3_eV_of_the_conduction_band_bottom_percent": {"H 1s": 36, "O 2p": 3, "the rest": 62}, "shares_of_the_highest_filled_state_percent": {"O 2p": 98, "the rest": 1}, "shares_of_the_lowest_empty_state_percent": {"H 1s": 35, "O 2p": 1, "the rest": 64}}, "ground_state": {"method": "r²SCAN+rVV10", "program": "our DFT code", "energy_above_hull_meV_per_atom": 24, "magnetic_order": "none"}, "notes_on_the_results": {"notes": ["The highest energy at which K 3p holds most of the states is −11.18 eV, and the next band begins 2.40 eV above that.", "The rest of the states lies in shells that aren't named, such as most elements' outer s, or in no orbital, as between the atoms. At the conduction-band bottom it is so large that the named shells are a poor description. Most metals' empty p shells aren't projected on, so their neighbours' counts and shares take in part of that weight.", "The remaining notes are on the crystal's structure and ground state.", "The crystal's relaxation moved far from the starting structure."]}, "run_times": {"this_property": ["Our DFT code, r²SCAN+rVV10 single point with density of states (59 atoms, 48 k-points, 405-point k-mesh for the density of states): 5.1 min on 16 vCPUs (Intel Xeon)."]}}